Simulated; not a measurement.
{"formula": "CuGaF6", "space_group": "R-3", "property": "lattice thermal conductivity", "of": {"temperature_K": 300}, "method": {"name": "the phonons' Boltzmann equation with three-phonon, four-phonon and isotope scattering but none by spins, and wave-like tunnelling between branches, on forces from r²SCAN", "program": "The DFT code, phono3py 4.13 and FourPhonon 1.3, with our own scripts for the force constants", "known_error": "In our test of r²SCAN near 300 K on 44 crystals that are bonded in three dimensions, it lay typically 13% above single crystals' measured values and 50% above polycrystals', and one in ten was off by a factor of 2. None of those was a metal or a magnet, or held hydrogen."}, "notes": ["The conductivity is a mean over directions, for the perfect lattice as it is at 0 K, whether or not that survives to this temperature.", "The force constants were fitted to the forces in 84 randomly displaced supercells, with Born charges found by perturbation theory with PBEsol+U, on the crystal as relaxed in that, with a U of 7 eV on Cu.", "The forces are those of the antiferromagnetic state that was calculated, at 0 K. Heat that the spins carry is left out, and so is their scattering of phonons. That scattering would lower the lattice's part, above all where the spins are disordered. In our test at 300 K, MnF₂, MnO and MnTe, and NiO and Fe₂O₃ with a U, came out at 0.7 to 1.4 times their measured conductivities, but Cr₂O₃ at 3.4 times.", "The strongest bonds set the cubic forces' share, which says little of a loosely held atom.", "The carriers' medians are weighted by the heat that each mode carries, and that of the free path needn't be the product of the other two. These medians follow whichever modes still carry the heat, so more scattering can raise them.", "Branches are counted from the lowest at each wavevector.", "The phonons' mesh has 1,089 wavevectors, and a listed mode's share of the heat is that of all its equivalent wavevectors together. The modes nearest Γ also stand for the longer waves that the mesh misses, so their shares, and those of the lowest frequencies, depend on the mesh.", "Tunnelling between branches is in the conductivity, and is left out of the shares of the heat and of the medians.", "The crystal is taken as perfectly ordered, and any mixing of its elements on one kind of site, as in a solid solution, would usually lower the conductivity, and greatly if their masses differ widely.", "The heat capacity and the diffusivity too are the vibrations' alone.", "Wavevectors q are in the reciprocal axes of the conventional cell.", "The remaining notes are on the crystal's structure and ground state.", "r²SCAN can choose the wrong magnetic order, or give one to a crystal that really has none."], "caution": "The crystal's structure or ground state is in some doubt; see the notes after the results.", "structure": {"cell": {"a": 4.853, "c": 13.079}, "sites": [["Cu", "3a", 0, 0, 0], ["Ga", "3b", 0, 0, 0.5], ["F", "18f", 0.0009, 0.3669, 0.7501]], "relaxed_in": "r²SCAN", "starting_structure": "a calculated one, made by putting other elements into a structure from the Materials Project or the Crystallography Open Database and relaxing it with the learned potential PET-OMat"}, "values": {"conductivity_W_per_m_K": 14, "conductivity_by_axis_W_per_m_K": {"a": 12, "b": 12, "c": 18}, "isotopically_pure_conductivity_W_per_m_K": 14, "conductivity_in_100_nm_grains_W_per_m_K": 9.2, "conductivity_by_axis_within_one_100_nm_grain_W_per_m_K": {"a": 8.1, "b": 8.1, "c": 11}, "frequency_below_which_heat_is_carried_in_100_nm_grains_cm-1": {"50%": 97, "90%": 214}, "percent_of_heat_by_the_lowest_three_branches_in_100_nm_grains": 82, "lattice_thermal_diffusivity_mm2_per_s": 4.6, "isochoric_heat_capacity_MJ_per_m3_K": 3.03, "heat_carriers": {"median_free_path_nm": 32, "median_speed_km_per_s": 3.4, "median_lifetime_ps": 9.0, "percent_of_heat_capacity_that_carries_half_the_heat": 2.1}, "frequency_below_which_heat_is_carried_cm-1": {"50%": 80, "90%": 180}, "percent_of_heat_by_frequency_cm-1": {"0 to 50": 29, "50 to 100": 36, "100 to 150": 22, "150 to 200": 5, "200 to 250": 3, "250 to 300": 2, "over 300": 4}, "percent_of_heat_by_branch": {"1": 37, "2": 33, "3": 18, "4": 1, "5": 1, "6": 2, "7 to 24": 9}, "modes_that_carry_the_most_heat": [{"branch": 2, "at": "q = (1/11, 0, 0)", "equivalent_wavevectors": 6, "frequency_cm-1": 25, "speed_km_per_s": 4.7, "lifetime_ps": 71, "percent_of_heat": 4.9}, {"branch": 1, "at": "q = (1/11, 0, 0)", "equivalent_wavevectors": 6, "frequency_cm-1": 24, "speed_km_per_s": 4.8, "lifetime_ps": 63, "percent_of_heat": 4.5}, {"branch": 2, "at": "q = (0, 1/11, 1/3)", "equivalent_wavevectors": 6, "frequency_cm-1": 34, "speed_km_per_s": 3.9, "lifetime_ps": 57, "percent_of_heat": 2.7}, {"branch": 3, "at": "q = (1/11, 0, 0)", "equivalent_wavevectors": 6, "frequency_cm-1": 37, "speed_km_per_s": 5.9, "lifetime_ps": 25, "percent_of_heat": 2.7}, {"branch": 1, "at": "q = (1/11, 0, 1/3)", "equivalent_wavevectors": 6, "frequency_cm-1": 28, "speed_km_per_s": 2.6, "lifetime_ps": 79, "percent_of_heat": 1.7}, {"branch": 3, "at": "q = (0, 0, 1/3)", "equivalent_wavevectors": 2, "frequency_cm-1": 48, "speed_km_per_s": 5.5, "lifetime_ps": 37, "percent_of_heat": 1.6}, {"branch": 1, "at": "q = (0, 1/11, 1/3)", "equivalent_wavevectors": 6, "frequency_cm-1": 31, "speed_km_per_s": 3.0, "lifetime_ps": 48, "percent_of_heat": 1.4}, {"branch": 3, "at": "q = (1/11, 0, 1/3)", "equivalent_wavevectors": 6, "frequency_cm-1": 60, "speed_km_per_s": 5.3, "lifetime_ps": 13, "percent_of_heat": 1.2}], "heat_capacity_weighted_anharmonic_linewidth_percent_of_frequency": 1.7, "cubic_forces_at_classical_thermal_displacements_percent_of_harmonic": 19, "four_phonon_percent_of_heat_carrying_phonons_scattering": 6, "tunnelling_percent_of_conductivity": 3}, "ground_state": {"method": "r²SCAN", "program": "dft", "energy_above_hull_meV_per_atom": 21, "magnetic_order": "antiferromagnetic"}, "notes_on_the_results": {"notes": ["The conductivity would be 7% higher without four-phonon scattering, and 1% lower in the relaxation-time approximation.", "Our own correction for the longest sound waves, which phono3py's mesh samples poorly, gives 10% of the conductivity.", "The grains' walls are taken to scatter every phonon. The conductivity in grains includes 0.36 W/(m K) of tunnelling, which was calculated again with the walls' scattering added to the modes' widths. The values by axis within one grain include tunnelling.", "By the fitted force constants, the lowest optical mode at Γ is 160 cm⁻¹, with 100% of its kinetic energy on F; and the lowest mode of the waves that double the cell, at q = (0, 1/2, 1), is 89 cm⁻¹, with 36% of its kinetic energy on F, 34% on Ga and 29% on Cu. A mode can be low because its atoms are heavy, so these shares needn't show which atom is held most loosely.", "A separate calculation of its harmonic spectrum, by frozen waves, found no imaginary mode at its own wavevectors.", "The remaining notes are on the crystal's structure and ground state.", "Without a U, the gap in r²SCAN of a compound with moments on an open d shell can be several times too narrow."]}, "run_times": {"this_property": ["Drawing of randomly displaced supercells: 2 s on 4 vCPUs (AMD EPYC).", "r²SCAN single point, 88 runs (spin-polarised): from 10 s (48 atoms, 6 k-points) to 45 s (80 atoms, 2×2×2 k-mesh) on 16 vCPUs, summing to 27 min.", "PBEsol+U single point (16 atoms, 50 k-points, spin-polarised): 8 s on 4 vCPUs (AMD EPYC).", "PBEsol+U single point (16 atoms, 256 k-points, spin-polarised): 10 s on 16 vCPUs (AMD EPYC).", "PBEsol+U relaxation (16 atoms, 50 k-points, spin-polarised, 7 steps): 11 s on 4 vCPUs (AMD EPYC).", "PBEsol+U single point with band energies, 3 runs (16 atoms, 256 k-points, spin-polarised): from 11 s (bands at 38 k-points) to 13 s (bands at 57 k-points) on 16 vCPUs (AMD EPYC), summing to 37 s.", "PBEsol+U DFPT permittivity and Born charges with their ground state (16 atoms, 98 k-points, further k-points of its own for the field's response, spin-polarised): 20 s on 16 vCPUs (AMD EPYC).", "phono3py and FourPhonon, phonon Boltzmann transport with three-phonon scattering and randomly sampled four-phonon processes, after a fit of force constants to given forces (8 atoms, 1,089 three-phonon q-points): 2.8 min on 16 vCPUs (AMD EPYC).", "Together these used 8.3 vCPU-hours."]}}